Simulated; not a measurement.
{"formula": "Ni5RhPt4", "space_group": "P4/mmm", "property": "optical response and colour of a metal", "method": {"name": "r²SCAN", "program": "dft", "known_error": "In our tests on 21 metals, its reflectance near 633 nm missed the measured one by 4 percentage points in the median, but by 19 to 28 in copper, TiN and AuAl₂, and in an earlier test by 38 in VN."}, "notes": ["The spectrum is that of independent particles, without local fields or spin–orbit coupling. The free electrons' damping isn't calculated, but taken as 0.1 eV. The transitions between bands are smeared by 0.1 eV, and their lifetimes, which would smooth peaks and dips, are left out.", "A reflectance is a flat surface's at normal incidence, and the colour is that of its mirror reflection in daylight. They and ε are means over polarisations. The film is free-standing and has that mean ε, and the sunlight is AM1.5G. The sphere is far smaller than the wavelength, and a value for a range is a mean over photon energy.", "These are the figures of the magnetic order that is given, and can change much with that order. The plasma energy and colour can be far off if the moments are false.", "The lowest plasmon is taken as the first energy at which ε₁ rises through zero with an ε₂ under 2, or under 5 if that zero is sharp. The strongest peak of energy loss can lie far higher. Over 8 eV ε₁ often grazes zero, so the plasmon can be many eV wide, and another zero could have counted. Its energy hasn't been tested against measurement.", "The remaining notes are on the crystal's structure and ground state.", "The magnetic orders were compared without spin–orbit coupling, which is strong on Rh, and can change which is lowest.", "r²SCAN can give a metal moments that are too large, or that the real one lacks, and can choose the wrong order."], "structure": {"cell": {"a": 2.694, "c": 17.907}, "sites": [["Ni", "1a", 0, 0, 0], ["Ni", "2g", 0, 0, 0.201], ["Ni", "2g", 0, 0, 0.4029], ["Rh", "1d", 0.5, 0.5, 0.5], ["Pt", "2h", 0.5, 0.5, 0.1008], ["Pt", "2h", 0.5, 0.5, 0.3009]], "relaxed_in": "r²SCAN", "starting_structure": "a calculated one from the Alexandria database"}, "values": {"unscreened_plasma_energy_of_free_electrons_eV": 6.47, "least_unscreened_plasma_energy_over_polarisations_eV": 5.44, "polarisation_of_plasmon_and_onset": "across c", "lowest_plasmon_eV": 22.82, "interband_onset_eV": null, "reflectance_percent": {"450 nm": 66, "550 nm": 69, "633 nm": 72, "650 nm": 72}, "permittivity_at_633_nm": {"ε1": -17, "ε2": 24}, "interband_ε2": {"0.5 eV": 88, "0.75 eV": 48, "1 eV": 40, "1.25 eV": 36, "1.5 eV": 33, "2 eV": 23, "3 eV": 12, "5 eV": 5.1}, "plasmonic_quality_−ε1/ε2_at_633_nm": 0.72, "colour_CIELAB": {"L*": 87, "a*": 1, "b*": 2, "C*": 3}, "sunlight_absorbed_by_an_opaque_piece_percent": 26, "daylight_through_a_10_nm_film_percent": 18, "width_of_hyperbolic_range_eV": 0.0, "absorption_of_a_small_sphere_in_water_um2_per_um3": {"400 to 700 nm": 13, "700 to 1350 nm": 3.0}, "mean_interband_ε2_from_800_to_2500_nm": 45}, "ground_state": {"method": "r²SCAN", "program": "dft", "energy_above_hull_meV_per_atom": 14, "magnetic_order": "ferromagnetic"}, "notes_on_the_results": {"notes": ["The free electrons' plasma energy is 6.47 eV (6.9 across c and 5.4 along c). The plasmon is given for light polarised across c, where the crystal conducts best. That polarisation's ε₁ first rises through zero at 7.88 eV, but with an ε₂ of 3.0 that is too damped to count as a plasmon. With such a loss a zero counts only if its width is under a fifth of its energy, and this one's width is 4.10 eV. The lowest zero that is sharp, or has little loss, is the plasmon at 22.82 eV.", "For light polarised across c, the ε₂ of the transitions between bands is already over 1 at 0.3 eV, the lowest energy that is looked at, so no onset is given. A clear window, in which it stays under 1 just above the plasmon, is looked for only where the plasmon lies under 5 eV.", "At 633 nm, depending on the polarisation, it reflects 73% across c and 70% along c, a contrast of 2 points by the unrounded values.", "The absorption of a small sphere of it in water has no strong, clear peak between 0.5 and 5 eV, but rises to 103 μm² per μm³ by 5 eV. The sphere's plasmon needs ε₁ near −3.5 and a small ε₂.", "From 7.18 eV to 7.88 eV, ε₁ is negative for one polarisation and positive for another. But to count as hyperbolic it has to be larger in size than ε₂ in both, and no such range is 0.05 eV wide. Within that stretch it comes nearest at 7.60 eV, where ε is −0.43 + 3.1i across c and 0.44 + 3.2i along c."]}, "run_times": {"this_property": ["r²SCAN single point with independent-particle optics (10 atoms, 676 k-points, 338-point k-mesh for the optics, 190 bands, k·p interpolation between the k-points, spin-polarised): 4.6 min on 4 vCPUs (AMD EPYC)."]}}